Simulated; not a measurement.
{"material": "amorphous SiO₂/largely crystalline HfO₂ with an oxide layer of 75% Sn and 25% Tm", "family": "dipole layers between amorphous silica and largely crystalline hafnia", "design": {"dopant": "Sn", "codopant": "Tm", "share": 25}, "added_cations_1e14_per_cm2": {"Sn": 5.44, "Tm": 1.81}, "method": "Learned potentials made this structure. NEP89 quenched the two films, and PET-MAD relaxed them, and then, with every mass set to 25 u, melted the middle of the stack at 5000 K, held it at 3200 K for 4.5 ps, cooled it to 1400 K in 9 ps and then to 100 K, and relaxed it. r²SCAN in our DFT code at 500 eV (PAW, Γ point, dipole correction) then relaxed it for up to 12 steps, towards 0.12 eV/Å. Atoms tagged 0 stayed where the potentials put them, and those tagged 2 moved as one body. The undoped stacks' and crystalline oxides' values were calculated beforehand in our DFT code, with the same PAW files. A threshold shift is the vacuum step of a blank, which is the same stack with a layer of HfO₂, less this stack's. The learned potential is poor for open 4f shells, so it melted Lu in place of Tm, and only the DFT relaxation tells the two apart. There Tm is trivalent, with its 4f electrons held in the core, so their levels are left out of the gap.", "check_against_measurements": "This method missed its check: for six elements, differences between mean shifts were 0.32 V off, where 0.25 was allowed and predicting no change gives 0.44. That supports a large change's direction, and not its size. The other quantities are unchecked. No measured shift was compared for Sn. No measured shift was compared for Tm.", "limits": "There is no silicon channel, gate metal or fixed charge, and the layer was put at the interface by hand. The potentials have no explicit long-range electrostatics. PET-MAD's energies favour large dipoles more than r²SCAN's do, so it probably exaggerates differences between layers. The slab's free faces can set its gap. The melt's height is fixed by an assumed volume for each oxide, which the added thickness mostly repeats.", "note": "This is one small glass. Its step scatters from glass to glass by 0.6 to 1.2 V, depending on the layer, so only the mean of many is a prediction. A state's shares are as our DFT code divides it among the atoms, and another division would give other shares.", "caution": "Some of these results are doubtful; see the notes after them.", "zero_of_the_shifts": "The blank only adds HfO₂ to HfO₂, which should shift nothing, yet its vacuum step lies 0.26 ± 0.05 V from that of the stack with no layer, for an unknown cause. So the zero of these shifts is unsure by about that much, and those from the blank were mostly more negative than the measured ones. This layer's mean shift is negative from the blank and positive from the stack with no layer, so the calculation doesn't show which way it moves a threshold.", "threshold_shift_of_all_cells_V": {"mean": -0.07, "standard_error": 0.075, "cells": 117, "mean_from_the_stack_with_no_layer": 0.19}, "r2SCAN": {"vacuum_step_hafnia_less_silica_eV": -1.847, "slab_gap_eV": 2.748, "highest_filled_state_shares": {"O": 0.96, "Si": 0.03, "Hf": 0.0, "Sn": 0.01, "Tm": 0.0}, "lowest_empty_state_shares": {"O": 0.55, "Si": 0.01, "Hf": 0.09, "Sn": 0.34, "Tm": 0.01}, "threshold_shift_V": -0.077, "largest_force_left_eV_per_angstrom": 0.105, "dopants": {"Sn": {"effective_coordination_number": 5.18, "oxygen_bond_angstrom": 2.048, "share_of_its_oxygens_on_Si": 0.38, "share_of_its_oxygens_on_Hf": 0.59}, "Tm": {"effective_coordination_number": 6.15, "oxygen_bond_angstrom": 2.274, "share_of_its_oxygens_on_Si": 0.67, "share_of_its_oxygens_on_Hf": 0.17}}, "Si_O_Si_bridges": 41, "oxygens_on_one_Si": 14, "O_O_bonds": 0}, "structure_from_the_learned_potentials": {"cell_angstrom": [10.5, 10.5, 29.0], "elements": "O O O O O Si O Si O O O O Si O Si O Si O Si O O O O Si O Si Si Si O Si O O O Si O Si Si O Si Si O O Si O O Si O Si O O O O O O O Si Si O O O O Si O O O O O O Si O O Si O O O O Hf O Hf Hf Hf Hf O O O O O O O Hf O O O O O O Hf O Hf Hf O O O O O O Hf O O O O Hf O Hf O O O Hf O Hf O O O O Hf O O O O O Hf Hf Hf O O Hf Hf O O Hf O Hf Hf Hf Sn Sn O O O Sn Sn O O O O Tm Sn O Tm O Sn O O O O O O", "tags": "11101000101010011001111111101001000111111101001000110011101000000100001011211122222121222121112122121111212211212121222222112212221211111211211211111111111111111111111", "positions_angstrom": [[4.455, 1.788, 10.261], [2.382, 7.729, 9.815], [3.285, 6.311, 11.858], [7.817, 4.798, 7.915], [9.959, 8.714, 14.505], [1.522, 1.25, 6.164], [5.402, 3.393, 7.658], [4.64, 0.647, 6.295], [5.928, 10.027, 12.806], [2.52, 8.545, 5.344], [3.874, 4.764, 9.673], [1.077, 5.396, 6.645], [4.641, 0.409, 9.43], [9.558, 6.74, 7.876], [8.636, 4.002, 6.759], [9.52, 0.983, 9.363], [2.797, 7.81, 11.366], [3.071, 0.876, 6.05], [10.462, 2.067, 8.517], [4.047, 8.789, 11.639], [1.69, 8.322, 12.454], [7.744, 6.678, 9.867], [3.31, 1.212, 12.53], [0.288, 5.243, 15.367], [8.362, 1.776, 11.709], [9.377, 7.33, 13.869], [4.628, 9.1, 13.161], [1.106, 8.886, 6.061], [9.12, 7.202, 12.235], [4.436, 5.568, 5.663], [0.708, 10.421, 5.601], [0.532, 2.89, 9.816], [4.964, 9.688, 5.661], [10.241, 6.297, 6.457], [1.336, 2.779, 5.558], [6.714, 9.565, 11.403], [3.015, 4.874, 11.061], [8.284, 9.876, 11.152], [4.339, 2.274, 11.841], [9.303, 0.672, 10.998], [1.415, 4.929, 11.0], [9.635, 5.009, 9.747], [2.011, 4.146, 6.191], [0.25, 0.398, 11.732], [1.316, 8.785, 7.688], [4.153, 4.334, 8.143], [9.646, 3.993, 12.098], [5.995, 3.208, 6.134], [0.04, 7.7, 5.678], [4.352, 5.691, 7.284], [0.367, 3.743, 14.817], [4.841, 7.675, 13.949], [7.597, 3.036, 6.028], [9.241, 5.176, 5.789], [3.19, 10.126, 9.34], [0.023, 4.138, 10.746], [7.725, 6.772, 11.491], [9.753, 3.099, 7.5], [6.639, 7.952, 11.675], [5.626, 4.54, 5.269], [3.855, 8.33, 7.583], [4.02, 8.399, 5.953], [4.667, 7.1, 5.217], [5.421, 1.825, 5.53], [1.115, 1.322, 7.709], [5.863, 10.077, 10.109], [2.792, 3.655, 7.544], [5.012, 0.698, 7.879], [2.661, 8.774, 8.605], [3.067, 4.83, 5.149], [3.532, 3.689, 11.975], [8.626, 5.834, 8.844], [7.28, 3.998, 14.468], [2.32, 2.96, 19.808], [2.291, 1.993, 23.85], [9.215, 3.025, 19.732], [2.444, 1.512, 18.367], [9.365, 8.24, 19.972], [7.541, 8.39, 23.423], [2.29, 5.804, 22.328], [0.541, 8.392, 23.426], [0.541, 3.14, 23.425], [7.541, 6.917, 22.035], [2.403, 2.46, 16.326], [0.54, 9.642, 21.841], [0.524, 2.423, 18.055], [0.542, 1.669, 22.035], [5.792, 7.245, 23.849], [0.541, 4.392, 21.842], [4.066, 9.277, 19.665], [9.289, 9.684, 23.796], [0.65, 5.644, 18.466], [1.012, 0.474, 14.744], [9.285, 5.509, 20.253], [9.29, 1.993, 23.849], [7.333, 0.31, 18.278], [4.042, 8.39, 23.426], [7.54, 1.668, 22.035], [8.963, 1.603, 18.19], [5.79, 5.804, 22.327], [7.833, 5.328, 18.252], [5.719, 2.98, 20.15], [2.231, 8.206, 19.575], [2.068, 8.105, 16.097], [2.29, 7.244, 23.851], [9.421, 0.294, 19.894], [5.79, 0.555, 22.325], [9.291, 7.243, 23.85], [5.834, 8.266, 19.86], [2.256, 0.273, 20.163], [4.039, 4.39, 21.844], [0.584, 9.474, 19.604], [7.54, 9.641, 21.839], [2.202, 7.018, 17.874], [4.039, 9.64, 21.842], [9.038, 2.786, 16.445], [2.288, 9.685, 23.799], [2.29, 0.555, 22.326], [0.541, 6.918, 22.036], [9.291, 0.556, 22.324], [5.79, 1.994, 23.85], [5.79, 4.436, 23.801], [7.176, 2.868, 18.034], [0.182, 8.144, 17.805], [7.54, 3.14, 23.426], [4.041, 1.668, 22.036], [5.76, 0.239, 20.265], [4.04, 6.917, 22.039], [7.538, 4.391, 21.842], [2.288, 4.435, 23.802], [7.49, 4.087, 19.798], [9.291, 5.804, 22.326], [7.582, 9.335, 19.689], [1.763, 5.549, 16.055], [9.548, 5.554, 16.38], [0.409, 2.092, 15.894], [3.954, 4.252, 19.73], [9.29, 4.434, 23.799], [4.146, 0.275, 18.265], [5.715, 1.551, 18.722], [5.791, 9.686, 23.798], [0.58, 4.117, 19.746], [9.351, 6.728, 18.572], [4.041, 3.14, 23.426], [7.835, 4.38, 16.389], [1.795, 10.456, 12.933], [3.539, 5.348, 17.955], [7.047, 5.41, 12.156], [7.99, 6.871, 14.53], [3.414, 4.182, 16.32], [7.698, 3.426, 12.525], [6.105, 5.589, 16.474], [1.377, 10.366, 17.822], [5.721, 5.529, 19.887], [5.816, 2.62, 12.422], [6.108, 5.956, 14.212], [0.457, 9.407, 16.118], [3.322, 9.575, 14.023], [2.696, 7.08, 14.338], [7.629, 7.888, 18.122], [5.918, 6.789, 18.227], [4.18, 7.817, 18.021], [0.237, 6.333, 14.151], [4.234, 2.902, 17.991], [2.351, 5.429, 20.289], [9.709, 0.426, 16.645], [4.002, 5.182, 14.738]]}, "structure_after_r2SCAN": {"cell_angstrom": [10.5, 10.5, 29.0], "elements": "O O O O O Si O Si O O O O Si O Si O Si O Si O O O O Si O Si Si Si O Si O O O Si O Si Si O Si Si O O Si O O Si O Si O O O O O O O Si Si O O O O Si O O O O O O Si O O Si O O O O Hf O Hf Hf Hf Hf O O O O O O O Hf O O O O O O Hf O Hf Hf O O O O O O Hf O O O O Hf O Hf O O O Hf O Hf O O O O Hf O O O O O Hf Hf Hf O O Hf Hf O O Hf O Hf Hf Hf Sn Sn O O O Sn Sn O O O O Tm Sn O Tm O Sn O O O O O O", "tags": "11101000101010011001111111101001000111111101001000110011101000000100001011211122222121222121112122121111212211212121222222112212221211111211211211111111111111111111111", "positions_angstrom": [[4.45, 1.809, 10.16], [2.418, 7.659, 9.752], [3.326, 6.253, 11.808], [7.817, 4.798, 7.915], [10.008, 8.55, 14.335], [1.522, 1.25, 6.164], [5.402, 3.393, 7.658], [4.64, 0.647, 6.295], [5.977, 9.98, 12.767], [2.52, 8.545, 5.344], [3.89, 4.75, 9.671], [1.077, 5.396, 6.645], [4.643, 0.392, 9.41], [9.558, 6.74, 7.876], [8.636, 4.002, 6.759], [9.507, 0.981, 9.318], [2.856, 7.745, 11.284], [3.071, 0.876, 6.05], [10.462, 2.067, 8.517], [4.116, 8.696, 11.577], [1.73, 8.262, 12.336], [7.694, 6.727, 9.764], [3.35, 1.147, 12.399], [0.396, 5.06, 15.074], [8.406, 1.652, 11.713], [9.463, 7.176, 13.676], [4.686, 9.031, 13.106], [1.106, 8.886, 6.061], [9.175, 7.107, 12.054], [4.436, 5.568, 5.663], [0.708, 10.421, 5.601], [0.536, 2.897, 9.798], [4.964, 9.688, 5.661], [10.241, 6.297, 6.457], [1.336, 2.779, 5.558], [6.743, 9.517, 11.36], [3.006, 4.822, 11.031], [8.31, 9.793, 11.056], [4.344, 2.243, 11.739], [9.334, 0.584, 10.928], [1.409, 4.925, 10.996], [9.6, 5.026, 9.79], [2.011, 4.146, 6.191], [0.303, 0.299, 11.595], [1.316, 8.785, 7.688], [4.153, 4.334, 8.143], [9.638, 3.916, 12.059], [5.995, 3.208, 6.134], [0.04, 7.7, 5.678], [4.352, 5.691, 7.284], [0.489, 3.569, 14.51], [4.899, 7.606, 13.884], [7.597, 3.036, 6.028], [9.241, 5.176, 5.789], [3.185, 10.108, 9.37], [0.023, 4.13, 10.732], [7.738, 6.728, 11.382], [9.753, 3.099, 7.5], [6.672, 7.903, 11.67], [5.626, 4.54, 5.269], [3.855, 8.33, 7.583], [4.02, 8.399, 5.953], [4.667, 7.1, 5.217], [5.421, 1.825, 5.53], [1.115, 1.322, 7.709], [5.862, 10.064, 10.101], [2.792, 3.655, 7.544], [5.012, 0.698, 7.879], [2.661, 8.774, 8.605], [3.067, 4.83, 5.149], [3.492, 3.622, 11.938], [8.626, 5.834, 8.844], [7.293, 3.859, 14.276], [2.456, 2.732, 19.482], [2.423, 1.734, 23.504], [9.321, 2.797, 19.413], [2.571, 1.301, 18.042], [9.468, 8.017, 19.672], [7.673, 8.132, 23.078], [2.421, 5.545, 21.982], [0.672, 8.133, 23.08], [0.673, 2.881, 23.08], [7.673, 6.658, 21.69], [2.506, 2.271, 16.01], [0.672, 9.383, 21.495], [0.646, 2.249, 17.752], [0.673, 1.41, 21.69], [5.923, 6.986, 23.504], [0.673, 4.133, 21.497], [4.175, 9.06, 19.336], [9.42, 9.426, 23.451], [0.762, 5.429, 18.154], [1.066, 0.301, 14.513], [9.413, 5.271, 19.92], [9.421, 1.734, 23.503], [7.453, 0.098, 17.955], [4.173, 8.131, 23.081], [7.671, 1.409, 21.689], [9.06, 1.392, 17.868], [5.922, 5.545, 21.982], [7.953, 5.124, 17.956], [5.84, 2.728, 19.816], [2.337, 8.001, 19.273], [2.165, 7.929, 15.881], [2.422, 6.985, 23.506], [9.531, 0.071, 19.578], [5.921, 0.296, 21.979], [9.422, 6.984, 23.505], [5.953, 8.028, 19.546], [2.387, 0.05, 19.834], [4.17, 4.131, 21.498], [0.691, 9.261, 19.297], [7.672, 9.382, 21.494], [2.312, 6.793, 17.61], [4.17, 9.381, 21.496], [9.144, 2.614, 16.145], [2.42, 9.426, 23.454], [2.421, 0.296, 21.98], [0.672, 6.659, 21.691], [9.422, 0.297, 21.978], [5.922, 1.736, 23.504], [5.921, 4.177, 23.456], [7.277, 2.666, 17.694], [0.282, 7.955, 17.532], [7.672, 2.881, 23.08], [4.172, 1.409, 21.691], [5.885, -0.005, 19.915], [4.172, 6.658, 21.694], [7.67, 4.132, 21.497], [2.419, 4.176, 23.457], [7.6, 3.848, 19.472], [9.422, 5.546, 21.981], [7.699, 9.118, 19.358], [1.88, 5.36, 15.744], [9.665, 5.352, 16.096], [0.501, 1.933, 15.602], [4.076, 4.02, 19.394], [9.422, 4.175, 23.453], [4.257, 0.053, 17.938], [5.833, 1.32, 18.372], [5.923, 9.427, 23.453], [0.695, 3.873, 19.4], [9.468, 6.519, 18.268], [4.172, 2.881, 23.081], [7.936, 4.2, 16.125], [1.883, 10.351, 12.742], [3.633, 5.118, 17.64], [7.077, 5.332, 11.979], [8.096, 6.679, 14.344], [3.537, 3.969, 16.004], [7.708, 3.346, 12.372], [6.187, 5.416, 16.239], [1.481, 10.179, 17.522], [5.845, 5.292, 19.568], [5.828, 2.594, 12.278], [6.163, 5.876, 14.027], [0.564, 9.235, 15.873], [3.377, 9.535, 13.908], [2.773, 6.892, 14.142], [7.739, 7.679, 17.802], [6.033, 6.586, 17.944], [4.292, 7.593, 17.729], [0.331, 6.184, 13.894], [4.363, 2.686, 17.645], [2.487, 5.207, 19.94], [9.806, 0.243, 16.377], [4.11, 5.043, 14.481]]}, "notes_on_the_results": {"known_limit": "Where our DFT code holds a lanthanide's 4f shell in the core, it uses pslibrary's PAW files with an added f projector. That projector was set by agreement with VASP, so a repeat in VASP isn't wholly independent. "}, "run_times": ["melt and quench of 2 cells with the learned potential PET-MAD, 64 runs (167 atoms): 2,134 to 5,450 s each on 4 vCPUs (AMD EPYC, Intel Xeon).", "r²SCAN relaxation in our DFT code, 127 runs (167 atoms): 148 to 1,973 s each on 16 vCPUs (AMD EPYC, Intel Xeon).", "HSE06 single point in our DFT code, 4 runs (167 atoms): 492 to 807 s each on 16 vCPUs (AMD EPYC)."]}